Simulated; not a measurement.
{"formula": "KYSiS4", "space_group": "P2_1", "property": "second-order optical susceptibility", "method": {"name": "r²SCAN perturbation theory to third order, for the electrons at low frequency with the ions held", "program": "The DFT code, with our own scripts for the figures over directions", "known_error": "In our tests on 17 crystals with gaps over 1.5 eV in r²SCAN, a main entry was typically 15% from the one measured with infrared light and at worst 3 times it, in NaNO₂, and small entries were far rougher."}, "notes": ["The response has local fields but no excitons, and keeps r²SCAN's own gap, which is about 3.3 eV on its k-mesh, though a mesh can miss the band edges.", "d is half of χ⁽²⁾, in Voigt's notation with x along a, y along b and z normal to both. Symmetry, and Kleinman's at low frequency, gives the entries that aren't listed, and all change sign in the inverted crystal.", "A powder's d is Kurtz and Perry's root mean square over orientations, which ignores phase matching. The largest d is a size, without its sign.", "The remaining notes are on the crystal's structure and ground state.", "The gap in r²SCAN is typically 20 to 30% too narrow, by our tests."], "structure": {"cell": {"a": 6.408, "b": 6.622, "c": 8.594, "beta": 107.49}, "sites": [["K", "2a", 0.232, 0, 0.4353], ["Y", "2a", 0.2702, 0.0217, 0.9499], ["Si", "2a", 0.2785, 0.4846, 0.1751], ["S", "2a", 0.0791, 0.4311, 0.9324], ["S", "2a", 0.0816, 0.4856, 0.3308], ["S", "2a", 0.4759, 0.7489, 0.2018], ["S", "2a", 0.4814, 0.7526, 0.7783]], "relaxed_in": "r²SCAN", "starting_structure": "a calculated one from the Materials Project"}, "values": {"powder_d_pm_per_V": 2.18, "largest_d_with_pump_and_harmonic_polarised_alike_pm_per_V": 4.69, "light_polarised_for_that_d": "along b", "d_pm_per_V": {"d22": 4.69, "d23": -1.68, "d16": -1.5, "d14": 0.48}, "refractive_indices_for_light_polarised": {"at θ = 2° from z and φ = 0° from x": 1.897, "along b": 2.108, "at θ = 88° from z and φ = 180° from x": 2.161}, "miller_ratio_pm_per_V": 0.064}, "ground_state": {"method": "r²SCAN", "program": "dft", "energy_above_hull_meV_per_atom": 0, "magnetic_order": "none"}, "notes_on_the_results": {"notes": ["Miller's ratio is the powder's d over the cube of the mean linear susceptibility. The run bounds its own numerical error at 0.01 pm/V in an entry of d."]}, "run_times": {"this_property": ["r²SCAN DFPT Raman tensors and χ⁽²⁾ with their ground state (14 atoms, 18 k-points, 100-point k-mesh for the density and further k-points of its own for the field's response): 1.8 min on 16 vCPUs (AMD EPYC)."]}}